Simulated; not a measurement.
{"formula": "Re2C", "space_group": "P6_3/mmc", "property": "relaxed structure and ground state", "method": {"name": "vdW-DF-cx", "program": "VASP 6.6.1", "in_general": "The crystal is relaxed with density functional theory in VASP, a plane-wave PAW code, using vdW-DF-cx, a nonlocal van der Waals functional, with spin. DFT starts from a learned potential's guess (PET-MAD or PET-OMat) where that lies near the starting structure, and from the starting structure too where the guess goes far. A few collinear magnetic orders are tried wherever a moment survives, and the relaxation keeps the starting symmetry unless such an order lowers it. All this is at 0 K, for perfectly ordered crystals, without zero-point energy, spin–orbit coupling or a Hubbard U. VASP gives the energies, forces and stresses, and our own optimiser moves the atoms and the cell, with the stress corrected for the finite cutoff."}, "structure": {"cell": {"a": 2.841, "c": 9.846}, "sites": [["Re", "4f", "1/3", "2/3", 0.6082], ["C", "2c", "1/3", "2/3", 0.25]], "relaxed_in": "vdW-DF-cx", "starting_structure": "a calculated one from the Materials Project", "before_relaxation": {"space_group": "P6_3/mmc", "cell": {"a": 2.856, "c": 9.863}, "sites": [["Re", "4f", "1/3", "2/3", 0.6083], ["C", "2c", "1/3", "2/3", 0.25]]}}, "values": {"volume_Å3_per_atom": 11.47, "density_g_per_cm3": 18.55, "formation_energy_eV_per_atom": -0.12, "band_gap_eV": 0.0, "magnetic_order": "none"}, "notes_on_the_results": {"notes": ["Relaxed Re₂C: space group P6_3/mmc, 6 atoms in the primitive cell, 11.47 Å³ per atom, 18.55 g/cm³", "Neighbours: Re has 3 C at 2.15 Å and 10 Re (3 at 2.69, 1 at 2.79 and 6 at 2.84 Å). C has 6 Re at 2.15 Å [CRe₆ trigonal prism].", "Formation energy: −0.120 eV per atom, from hcp Re (space group P6_3/mmc) and graphite (space group P6_3/mmc).", "Magnetism: no moments. No lower state came from starting with parallel spins.", "Band gap (vdW-DF-cx): none, so it is a metal. The density of states at the Fermi level, averaged over about 0.1 eV, is 0.23 per eV per atom."]}, "run_times": {"this_calculation": ["VASP, vdW-DF-cx single point, 4 runs (6 atoms): from 27 s (484 k-points, light settings) to 73 s (784 k-points) on 16 vCPUs, summing to 2.9 min.", "The learned potential PET-OMat, finite-difference Hessian to precondition DFT's relaxation (6 atoms): 9 s on 4 vCPUs (AMD EPYC).", "VASP, vdW-DF-cx relaxation (6 atoms, 363 k-points, 3 steps): 1.9 min on 16 vCPUs (Intel Xeon).", "VASP, vdW-DF-cx single point with band energies (6 atoms, 784 k-points, bands at 180 k-points): 78 s on 16 vCPUs (Intel Xeon).", "Together these used 98 vCPU-minutes."]}}